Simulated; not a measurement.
{"subject": "MgZnO₂ with W on 3.12% of the Mg sites (6.6×10²⁰ cm⁻³)", "series": ["Dopants on 3.12% of the Mg sites of MgZnO₂ (6.6×10²⁰ cm⁻³)", "W on Mg in MgZnO₂"], "host": {"name": "MgZnO₂", "space_group": "Pmc2_1", "conventional_vectors_ang": {"a": [-3.265, 0.0, 0.0], "b": [0.0, 5.614, 0.0], "c": [0.0, 0.0, -5.153]}, "about": "Its lattice was relaxed beforehand in our DFT code, with r²SCAN. It's an ordered model of an alloy whose real crystals are usually disordered.", "conduction_edge_at": "Γ", "valence_edge_at": "Γ"}, "cell": {"about": "One neutral dopant in a periodic cell with the undoped lattice, so the dopants form an ordered array, all of them substitutional, with no pairs, clusters or compensating defects. It doesn't show whether so much can be dissolved, or how much of it would be active in a real sample. In particular, one neutral dopant can't form a negative DX centre by taking another's electron.", "formula": "Mg31Zn32O64W", "nearest_dopants_apart_ang": 12.2, "vectors_ang": [[6.529, 0.0, 10.305], [6.529, 0.0, -10.305], [6.529, 11.228, 0.0]]}, "structure": {"method": "r²SCAN in VASP 6.6.1 (our patched build), on a k-mesh of 3×3×3, through Γ, with our own optimiser. PBEsol first relaxed 7 starts with no symmetry in a cell of 64 atoms: the dopant on its site, with its neighbours moved out or in, with a bond broken in either of two ways, and shaken. r²SCAN then relaxed the lowest few there, each with the symmetry that it nearly had, and the best once more with no symmetry and a bond stretched. That search was repeated in a cell of 32 atoms, where free electrons cost more, and its best form, if new, was tried too. The lowest, and up to five others that might be lower at this concentration, were then relaxed in this cell. A form with less symmetry is taken only if it's lower by about 0.03 eV. In r²SCAN, a dopant whose valence differs from the replaced atom's began with a moment, and unless one is given lost it, or was lower without it. A hybrid's own relaxation, which wasn't run, might trap a carrier that this leaves free.", "known_error": "The search can miss a lower form for a dopant with two or more spare electrons. ", "site": "Mg site, beside 4 O", "point_group": "m", "keeps_the_site's_symmetry": true, "dopant's_move_ang": 0.36, "bonds_ang": ["O 1.941", "O 1.942", "O 1.942", "O 2.255"], "moment_bohr_magnetons": 2.82, "the_replaced_atom's_bonds_ang": ["O 1.957", "O 1.957", "O 1.967", "O 1.973"], "atoms_near_the_dopant_ang": ["W 0.000 0.000 0.000", "O 0.000 -0.456 -1.887", "O 1.706 0.486 0.789", "O -1.706 0.486 0.789", "O 0.000 -2.151 0.676", "Zn 1.580 2.492 0.078", "Zn -1.580 2.492 0.077", "Zn -1.707 0.630 -2.510", "Zn 1.707 0.630 -2.510", "O 0.000 -0.381 3.316", "Zn 1.664 0.557 2.846", "Zn -1.664 0.557 2.846", "Mg 3.342 -0.402 0.112", "Mg -3.342 -0.402 0.112", "Mg 0.000 -2.357 -2.479", "Mg 0.000 -2.241 2.666", "O 0.000 3.455 0.762", "O -1.647 2.482 -1.910", "O 1.647 2.482 -1.910", "Zn -1.635 -3.169 0.119", "Zn 1.635 -3.169 0.119", "O 3.251 -0.391 -1.851", "O -3.251 -0.391 -1.851", "O -3.276 -2.241 0.727", "O 3.276 -2.241 0.727", "O 1.643 -3.177 -1.869", "O -1.643 -3.177 -1.869", "Mg 0.000 3.379 -2.493"], "other_forms": [{"energy_over_it_eV": 0.04, "site": "Mg site, beside 4 O", "point_group": "m", "keeps_the_site's_symmetry": true, "dopant's_move_ang": 0.4, "bonds_ang": ["O 1.923", "O 1.923", "O 1.947", "O 2.345"], "moment_bohr_magnetons": 2.0}], "notes": ["Another site or form lies close, and the other methods might prefer it."]}, "lattice_strain": {"method": "r²SCAN in VASP 6.6.1 (our patched build): the doped cell's stress, less the undoped cell's and corrected for the plane waves' cutoff and the forces left on its atoms, over the host's stiffness. This is the strain that would free the cell, to first order, averaged over the dopant's orientations. It includes the free carriers' own effect. The bands below are at the undoped lattice, and the gap's further change is the undoped host's under this strain, in r²SCAN.", "known_error": "Against measured lattices, for 17 dopants in Si, Ge, diamond, GaAs, GaSb and two oxides, the median error in the strain over the dopants' density was 0.25 Å³, or 9%, with every sign right, which passed our check. In those oxides, Nb's in SrTiO₃ was 1% too large, and Sn's in In₂O₃ 37% too small. It has no layered host.", "mean_linear_strain_percent": 0.253, "by_axis_percent": {"along a": 0.232, "along b": 0.163, "along c": 0.365}, "linear_strain_over_the_dopants'_density_ang3": 3.83, "gap's_further_change_eV": -0.025}, "bands": {"method": "Each method is a self-consistent run in VASP 6.6.1 (our patched build) on the structure above, with a Gaussian smearing of 0.08 eV and no spin–orbit coupling. Our own script unfolds its orbitals by projecting them on the host's Bloch states. A doped cell's band edge is where most of the weight of the host's edge state has gone, so the dopant's own states may lie in the gap beyond it. Where the dopant splits degenerate states, an edge or valley is the mean of those that fold onto one k-point of the cell. Changes are from the same cell with no dopant, and an edge's own shift is against the mean potential at the cores of the host's atoms beyond the dopant's neighbours. A share on an atom is that of the weight within all the atoms' spheres. Carriers count as free where over half of their orbital (or 35%, if that gives a whole number of them) lies on the host's few states nearest the edge, or nearly all on its nearest dozen, and the edge itself holds some. Two filled orbitals that share one such state evenly count as one. The plane waves reach 430 eV, with the PAW files Mg_GW, O_GW, W_sv and Zn_GW. The undoped host's Fermi surface for that many carriers comes from fine k-meshes of its primitive cell, in the same method, at 0 K, and gives the rigid bands' values. The unfolded band's shift and slope at one pair of k-points then give the values with the dopant, and those with the same carriers in a uniform background in its place. Those points lie away from the array's Bragg planes, on HSE06's surface for the nearest of 0.5, 1, 2 or 3 carriers in the cell. An ordered array also slows an orbital just by mixing in the host's states that it folds nearby, as a random alloy wouldn't. So the slope is divided by that which the same mixture of up to 14 of the nearest would have in the rigid bands. The Fermi level and the edges keep the array's repulsion between those states, except among nearly level ones, whose mean is taken. The optical mass is ne²/ε₀ωp², with ωp unscreened, so a measured plasma edge lies lower by about √ε∞. It has no enhancement by phonons. None of these functionals has the carriers' dynamical screening, which narrows a real doped crystal's gap, and only the hybrid has part of their exchange. The absorption edge is the lowest vertical transition that the carriers don't block, whether or not it's allowed, with no excitons or band tails. The band that holds no carriers is taken to shift as its edge does. The array folds host states near the conduction edge onto each other, and the dopant's self-consistent potential mixes them. The scattering potential is the root-mean-square matrix element between those that first become nearly level, about 0.78 eV from the edge and 0.56 Å⁻¹ apart, times the cell's volume. Where a second band is nearly level at the same wavevector, the mean includes the element with it too, which may be zero by symmetry. In the Born approximation the rate of scattering between them goes as its square. It isn't a mobility, and says nothing of scattering between other states. It's left out where the dopant mixes them strongly with further levels. Levels are from the doped cell's valence edge, and their ranges are over the k-points that were run. The dopant's own are the states with over a quarter of their weight on it, within the energies that were looked at.", "known_error": "The masses missed our check against measured plasma energies: for 10 pairs of host and dopant, HSE06's median error was 32%, and the meta-GGAs' 19 to 34%. In HSE06, Mo in In₂O₃ got no mass, and counts as a miss. P in Ge was within 1%, Sn in In₂O₃ about 10% too light, C in GaAs 45% too heavy, and Nb in SrTiO₃ 65% too light. Two labs' masses for Al in ZnO themselves differ by a factor of 1.8. The rise of the absorption edge, or of the Fermi level over the valence edge, missed our check: for 10 donors in oxides and GaN, HSE06's was always above the measured one, by a median of 0.24 eV, or 82%, and the meta-GGAs' by 0.23 to 0.29 eV. It had the right order in 39 of the 41 pairs of one lab's samples that differ by over 0.05 eV. The gap's narrowing by carriers missed our check: for Si in β-Ga₂O₃ and Zn in GaAs, HSE06 gave only about 12% of that inferred from measurements, and the meta-GGAs about 5%. Which of a dopant's carriers are bound, and its own levels, weren't checked against measurements, and one dopant in a cell can't be a mixture of charge states. Mo on 6.25% of In₂O₃'s In sites has no free electrons here in HSE06, though measured Mo-doped films have 2 to 5×10²⁰ cm⁻³. In our tests on F in ZnO and Al in Si, a cutoff of 620 eV with finer grids moved the meta-GGAs' change of gap, Fermi level and mass by at most 1%. For Al in 54 atoms of Si, a finer k-mesh moved HSE06's by 3%, 1% and under 1%. The array's shape matters. For 147 dopants in two shapes of cell, scaled to one concentration, r²SCAN's change of gap differed by a median of 0.012 eV (28% of it), and for one in ten by over 0.04 eV, or more than its own size. Between two shapes of cell, for 120 donors and acceptors in r²SCAN, the dopant's effect on the Fermi level differed by a median of 0.006 eV (2% of its depth), and for one in ten by over 0.04 eV (9%). Its effect on the mass differed by under 4% of the mass for nine in ten. ", "r²SCAN, a meta-GGA": {"k_mesh": "3×3×3, through Γ", "spin": "It was started with a moment, and the array's moments are all parallel. An edge's level is the two spins' mean.", "outcome": "Each dopant gives 1 free electron to the host's conduction band, or 6.6×10²⁰ cm⁻³.", "moment_bohr_magnetons": {"cell": 2.82, "in_the_dopant's_sphere": 1.83, "in_its_neighbours'": 0.29}, "undoped_gap_eV": 2.659, "gap_change_eV": 0.13, "conduction_edge": {"shift_eV": 0.113, "weight_kept_percent": 53, "on_the_dopant_percent": 15.0, "split_in_the_majority_spin_between": [{"shift_eV": -0.563, "weight_percent": 29}, {"shift_eV": -0.518, "weight_percent": 17}, {"shift_eV": 0.317, "weight_percent": 53}], "minority_spin_over_majority_eV": -0.409}, "valence_edge": {"shift_eV": -0.017, "weight_kept_percent": 93, "on_the_dopant_percent": 0.1, "split_in_the_majority_spin_between": [{"shift_eV": -0.087, "weight_percent": 31}, {"shift_eV": 0.032, "weight_percent": 57}], "minority_spin_over_majority_eV": 0.005}, "free_electrons": {"with_the_dopant": {"fermi_level_above_the_conduction_edge_eV": 0.62, "fermi_level_above_the_valence_edge_eV": 3.408, "absorption_edge's_rise_eV": 0.754, "optical_mass_in_electron_masses": 0.481, "unscreened_plasma_energy_eV": 1.38}, "undoped_in_a_uniform_background": {"gap_change_eV": -0.014, "fermi_level_above_the_conduction_edge_eV": 0.754, "absorption_edge's_rise_eV": 0.745, "optical_mass_in_electron_masses": 0.438, "unscreened_plasma_energy_eV": 1.44}, "undoped_with_rigid_bands": {"fermi_level_above_the_conduction_edge_eV": 0.752, "absorption_edge's_rise_eV": 0.757, "optical_mass_in_electron_masses": 0.438, "optical_mass_by_axis": {"along a": 0.429, "along b": 0.448, "along c": 0.439}, "unscreened_plasma_energy_eV": 1.44, "states_at_the_fermi_level_per_eV_cm3": 1.6e+21}, "rigid_bands'_change_with_spin_orbit_coupling": {"fermi_level's_depth_eV": 0.0, "optical_mass_percent": 0}}, "band_at_the_fermi_surface": {"slope_over_the_undoped_band's": 0.92, "with_only_the_seven_nearest_put_down_to_the_array": 0.92, "with_the_array's_own_slowing": 0.85, "weight_kept_percent": 85, "on_the_dopant_percent": 7.4, "mostly_in_its_shell": "d", "on_the_replaced_atom_when_undoped_percent": 0.3}, "scattering_potential_for_electrons_eV_ang3": 120.0, "impurity_bands_in_the_gap": [{"spin": "majority", "mean_eV": 2.23, "range_eV": [2.11, 2.33], "filled_percent": 100, "on_the_dopant_percent": 64, "on_its_neighbours_percent": 19, "can_hold_electrons": 3}], "dopant's_own_levels": [{"shell": "d", "lies": "in the gap", "spin": "majority", "mean_eV": 2.22, "range_eV": [2.11, 2.33], "filled_percent": 100, "on_the_dopant_percent": 67}, {"shell": "d", "lies": "in the conduction band", "spin": "majority", "mean_eV": 4.44, "range_eV": [4.32, 4.58], "filled_percent": 0, "on_the_dopant_percent": 63}, {"shell": "d", "lies": "in the conduction band", "spin": "minority", "mean_eV": 4.85, "range_eV": [4.55, 5.36], "filled_percent": 0, "on_the_dopant_percent": 61}], "energies_looked_at_eV": [-1.1, 6.3]}, "TASK, a meta-GGA made for band gaps": {"k_mesh": "3×3×3, through Γ", "spin": "It was started with a moment, and the array's moments are all parallel. An edge's level is the two spins' mean.", "outcome": "Each dopant gives 1 free electron to the host's conduction band, or 6.6×10²⁰ cm⁻³.", "moment_bohr_magnetons": {"cell": 2.83, "in_the_dopant's_sphere": 2.0, "in_its_neighbours'": 0.18}, "undoped_gap_eV": 3.782, "gap_change_eV": -0.018, "conduction_edge": {"shift_eV": -0.033, "weight_kept_percent": 84, "on_the_dopant_percent": 7.7, "split_in_the_majority_spin_between": [{"shift_eV": -1.377, "weight_percent": 14}, {"shift_eV": 0.083, "weight_percent": 84}], "minority_spin_over_majority_eV": -0.231}, "valence_edge": {"shift_eV": -0.015, "weight_kept_percent": 93, "on_the_dopant_percent": 0.1, "split_in_the_majority_spin_between": [{"shift_eV": -0.082, "weight_percent": 32}, {"shift_eV": 0.033, "weight_percent": 56}], "minority_spin_over_majority_eV": 0.006}, "free_electrons": {"with_the_dopant": {"fermi_level_above_the_conduction_edge_eV": 0.607, "fermi_level_above_the_valence_edge_eV": 4.371, "absorption_edge's_rise_eV": 0.592, "optical_mass_in_electron_masses": 0.504, "unscreened_plasma_energy_eV": 1.35}, "undoped_in_a_uniform_background": {"gap_change_eV": -0.048, "fermi_level_above_the_conduction_edge_eV": 0.691, "absorption_edge's_rise_eV": 0.648, "optical_mass_in_electron_masses": 0.456, "unscreened_plasma_energy_eV": 1.41}, "undoped_with_rigid_bands": {"fermi_level_above_the_conduction_edge_eV": 0.687, "absorption_edge's_rise_eV": 0.691, "optical_mass_in_electron_masses": 0.458, "optical_mass_by_axis": {"along a": 0.446, "along b": 0.473, "along c": 0.458}, "unscreened_plasma_energy_eV": 1.41, "states_at_the_fermi_level_per_eV_cm3": 1.6e+21}}, "band_at_the_fermi_surface": {"slope_over_the_undoped_band's": 0.93, "with_only_the_seven_nearest_put_down_to_the_array": 0.92, "with_the_array's_own_slowing": 0.86, "weight_kept_percent": 86, "on_the_dopant_percent": 7.7, "mostly_in_its_shell": "d", "on_the_replaced_atom_when_undoped_percent": 0.3}, "scattering_potential_for_electrons_eV_ang3": 150.0, "impurity_bands_in_the_gap": [{"spin": "majority", "mean_eV": 2.37, "range_eV": [2.27, 2.47], "filled_percent": 100, "on_the_dopant_percent": 65, "on_its_neighbours_percent": 21, "can_hold_electrons": 3}], "dopant's_own_levels": [{"shell": "d", "lies": "in the gap", "spin": "majority", "mean_eV": 2.36, "range_eV": [2.27, 2.47], "filled_percent": 100, "on_the_dopant_percent": 68}, {"shell": "d", "lies": "in the conduction band", "spin": "majority", "mean_eV": 4.91, "range_eV": [4.76, 5.08], "filled_percent": 0, "on_the_dopant_percent": 65}, {"shell": "d", "lies": "in the conduction band", "spin": "minority", "mean_eV": 5.75, "range_eV": [5.11, 6.25], "filled_percent": 0, "on_the_dopant_percent": 63}], "energies_looked_at_eV": [-1.1, 7.3]}, "LAK, a meta-GGA made for gaps and bonding": {"k_mesh": "3×3×3, through Γ", "spin": "It was started with a moment, and the array's moments are all parallel. An edge's level is the two spins' mean.", "outcome": "Each dopant gives 1 free electron to the host's conduction band, or 6.6×10²⁰ cm⁻³.", "moment_bohr_magnetons": {"cell": 2.87, "in_the_dopant's_sphere": 1.89, "in_its_neighbours'": 0.29}, "undoped_gap_eV": 2.854, "gap_change_eV": 0.093, "conduction_edge": {"shift_eV": 0.078, "weight_kept_percent": 69, "on_the_dopant_percent": 11.0, "split_in_the_majority_spin_between": [{"shift_eV": -0.774, "weight_percent": 27}, {"shift_eV": 0.234, "weight_percent": 69}], "minority_spin_over_majority_eV": -0.312}, "valence_edge": {"shift_eV": -0.015, "weight_kept_percent": 92, "on_the_dopant_percent": 0.1, "split_in_the_majority_spin_between": [{"shift_eV": -0.083, "weight_percent": 31}, {"shift_eV": 0.035, "weight_percent": 56}], "minority_spin_over_majority_eV": 0.006}, "free_electrons": {"with_the_dopant": {"fermi_level_above_the_conduction_edge_eV": 0.641, "fermi_level_above_the_valence_edge_eV": 3.588, "absorption_edge's_rise_eV": 0.736, "optical_mass_in_electron_masses": 0.475, "unscreened_plasma_energy_eV": 1.39}, "undoped_in_a_uniform_background": {"gap_change_eV": -0.004, "fermi_level_above_the_conduction_edge_eV": 0.741, "absorption_edge's_rise_eV": 0.74, "optical_mass_in_electron_masses": 0.44, "unscreened_plasma_energy_eV": 1.44}, "undoped_with_rigid_bands": {"fermi_level_above_the_conduction_edge_eV": 0.74, "absorption_edge's_rise_eV": 0.744, "optical_mass_in_electron_masses": 0.44, "optical_mass_by_axis": {"along a": 0.431, "along b": 0.449, "along c": 0.441}, "unscreened_plasma_energy_eV": 1.44, "states_at_the_fermi_level_per_eV_cm3": 1.6e+21}}, "band_at_the_fermi_surface": {"slope_over_the_undoped_band's": 0.94, "with_only_the_seven_nearest_put_down_to_the_array": 0.93, "with_the_array's_own_slowing": 0.88, "weight_kept_percent": 88, "on_the_dopant_percent": 6.4, "mostly_in_its_shell": "d", "on_the_replaced_atom_when_undoped_percent": 0.3}, "scattering_potential_for_electrons_eV_ang3": 110.0, "impurity_bands_in_the_gap": [{"spin": "majority", "mean_eV": 2.12, "range_eV": [2.01, 2.22], "filled_percent": 100, "on_the_dopant_percent": 64, "on_its_neighbours_percent": 20, "can_hold_electrons": 3}], "dopant's_own_levels": [{"shell": "d", "lies": "in the gap", "spin": "majority", "mean_eV": 2.11, "range_eV": [2.01, 2.22], "filled_percent": 100, "on_the_dopant_percent": 67}, {"shell": "d", "lies": "in the conduction band", "spin": "majority", "mean_eV": 4.57, "range_eV": [4.4, 4.72], "filled_percent": 0, "on_the_dopant_percent": 64}, {"shell": "d", "lies": "in the conduction band", "spin": "minority", "mean_eV": 5.16, "range_eV": [4.94, 5.56], "filled_percent": 0, "on_the_dopant_percent": 58}], "energies_looked_at_eV": [-1.1, 6.4]}, "no_result": {"HSE06": "It wasn't run in this cell."}, "agreement": "The methods agree on the number of free carriers. At the undoped lattice the gap widens in r²SCAN and LAK, and narrows in TASK. Against the rigid bands', the optical mass rises in r²SCAN and TASK, and changes by no more than 8% in LAK. That difference may be due to the correction for the array, rather than to the functionals."}, "run_times": ["PBEsol relaxation of a doped cell in VASP, 14 runs (32 to 64 atoms): 131 to 2,152 s each on 8 vCPUs (AMD EPYC, Intel Xeon).", "r²SCAN relaxation of a doped cell in VASP, 13 runs (32 to 128 atoms): 942 to 10,921 s each on 32 vCPUs (AMD EPYC, Intel Xeon).", "r²SCAN bands of the doped cell in VASP (128 atoms): 3,362 s on 32 vCPUs (Intel Xeon).", "r²SCAN bands of the undoped cell in VASP (128 atoms): 1,549 s on 32 vCPUs (Intel Xeon).", "r²SCAN bands of the undoped cell with carriers in a uniform background in VASP (128 atoms): 1,183 s on 32 vCPUs (AMD EPYC).", "TASK bands of the doped cell in VASP (128 atoms): 4,106 s on 32 vCPUs (AMD EPYC).", "TASK bands of the undoped cell in VASP (128 atoms): 2,037 s on 32 vCPUs (AMD EPYC).", "TASK bands of the undoped cell with carriers in a uniform background in VASP (128 atoms): 1,619 s on 32 vCPUs (AMD EPYC).", "LAK bands of the doped cell in VASP (128 atoms): 3,009 s on 32 vCPUs (AMD EPYC).", "LAK bands of the undoped cell in VASP (128 atoms): 1,264 s on 32 vCPUs (AMD EPYC).", "LAK bands of the undoped cell with carriers in a uniform background in VASP (128 atoms): 1,695 s on 32 vCPUs (Intel Xeon).", "r²SCAN stress of the doped cell in VASP (128 atoms): 5,098 s on 32 vCPUs (AMD EPYC).", "r²SCAN stress of the undoped cell in VASP (128 atoms): 3,729 s on 32 vCPUs (AMD EPYC)."]}